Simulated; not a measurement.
{"formula": "Na6ZrO5", "space_group": "I4mm", "property": "effective masses", "method": {"name": "r²SCAN without spin–orbit coupling or phonons, as the bare bands' conductivity masses, averaged over each edge's carriers at 300 K", "program": "The DFT code and BoltzTraP2 26.3.1", "known_error": "We have no test on bands as narrow as its holes', whose masses depend strongly on the functional, and whose real carriers often hop as small polarons, while in our tests the electrons' masses of 12 semiconductors were 8% off HSE06's."}, "notes": ["A carrier's mass is the harmonic mean over directions.", "The distance to the next band is the least at one k-point, among the states within 0.1 eV of the edge.", "The remaining notes are on the crystal's structure and ground state.", "The gap in r²SCAN is typically 20 to 30% too narrow, by our tests."], "values": {"electron_mass_mₑ": 0.48, "electron_masses_by_direction_mₑ": {"in the ab plane": 0.47, "along c": 0.5}, "electron_density_of_states_mass_mₑ": 0.47, "effective_density_of_conduction_states_at_300_K_per_cm3": 8.2e+18, "conduction_bottom_at": "Γ", "distance_to_the_next_conduction_band_eV": 2.56, "hole_mass_mₑ": 4.0, "hole_masses_by_direction_mₑ": {"in the ab plane": 3.1, "along c": 9.3}, "hole_density_of_states_mass_mₑ": 3.9, "effective_density_of_valence_states_at_300_K_per_cm3": 1.9e+20, "valence_top_at": "Γ", "distance_to_the_next_valence_band_eV": 0.38}, "structure": {"cell": {"a": 7.651, "c": 5.429}, "sites": [["Na", "4b", 0, 0.5, 0], ["Na", "8c", 0.1989, 0.1989, 0.102], ["Zr", "2a", 0, 0, 0.6555], ["O", "2a", 0, 0, 0.2897], ["O", "8d", 0.2643, 0, 0.7592]], "relaxed_in": "r²SCAN", "starting_structure": "a calculated one, made by putting other elements into a structure from the Materials Project or the Crystallography Open Database and relaxing it with the learned potential PET-OMat"}, "ground_state": {"method": "r²SCAN", "program": "dft", "energy_above_hull_meV_per_atom": 13, "magnetic_order": "none"}, "run_times": {"this_property": ["r²SCAN single point with band energies, 4 runs (12 atoms, 81 k-points): from 11 s (bands at 12 k-points) to 25 s (bands at 60 k-points) on 4 vCPUs (Intel Xeon), summing to 60 s.", "r²SCAN single point with band energies, 2 runs (12 atoms, 81 k-points, bands at 320 k-points): 20 to 34 s each on 16 vCPUs (Intel Xeon).", "BoltzTraP2, band interpolation and Boltzmann transport (12 atoms, 4 bands, 141 irreducible k-points): 12 s on 4 vCPUs (AMD EPYC).", "Together these used 19 vCPU-minutes."]}}